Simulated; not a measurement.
{"formula": "CrFe4", "space_group": "Fmmm", "property": "optical response and colour of a metal", "method": {"name": "r²SCAN", "program": "dft", "known_error": "In our tests on 21 metals, its reflectance near 633 nm missed the measured one by 4 percentage points in the median, but by 19 to 28 in copper, TiN and AuAl₂, and in an earlier test by 38 in VN."}, "notes": ["The spectrum is that of independent particles, without local fields or spin–orbit coupling. The free electrons' damping isn't calculated, but taken as 0.1 eV. The transitions between bands are smeared by 0.1 eV, and their lifetimes, which would smooth peaks and dips, are left out.", "A reflectance is a flat surface's at normal incidence, and the colour is that of its mirror reflection in daylight. They and ε are means over polarisations. The film is free-standing and has that mean ε, and the sunlight is AM1.5G. The sphere is far smaller than the wavelength, and a value for a range is a mean over photon energy. The dip is the lowest clear local minimum from 390 to 750 nm, and its place is only rough.", "These are the figures of the magnetic order that is given, and can change much with that order. The plasma energy and colour can be far off if the moments are false.", "The lowest plasmon is taken as the first energy at which ε₁ rises through zero with an ε₂ under 2, or under 5 if that zero is sharp. The strongest peak of energy loss can lie far higher.", "The remaining notes are on the crystal's structure and ground state.", "r²SCAN puts the magnetic metals Cr, Fe and Co too low in energy beside many of their compounds, so one that has been made can seem unstable, most of all where that element is among its competing phases.", "r²SCAN can give a metal moments that are too large, or that the real one lacks, and can choose the wrong order."], "structure": {"cell": {"a": 2.864, "b": 3.996, "c": 20.173}, "sites": [["Cr", "4a", 0, 0, 0], ["Fe", "8i", 0, 0, 0.1999], ["Fe", "8i", 0, 0, 0.4004]], "relaxed_in": "r²SCAN", "starting_structure": "a calculated one from the Materials Project"}, "values": {"unscreened_plasma_energy_of_free_electrons_eV": 5.25, "least_unscreened_plasma_energy_over_polarisations_eV": 4.39, "polarisation_of_plasmon_and_onset": "along a", "lowest_plasmon_eV": 7.29, "interband_onset_eV": null, "reflectance_percent": {"450 nm": 55, "550 nm": 57, "633 nm": 58, "650 nm": 59}, "permittivity_at_633_nm": {"ε1": -1.5, "ε2": 25}, "dip_in_reflectance": {"wavelength_nm": 450, "reflectance_percent": 55}, "interband_ε2": {"0.5 eV": 60, "0.75 eV": 54, "1 eV": 42, "1.25 eV": 36, "1.5 eV": 29, "2 eV": 24, "3 eV": 21, "5 eV": 6.7}, "plasmonic_quality_−ε1/ε2_at_633_nm": 0.06, "colour_CIELAB": {"L*": 80, "a*": 0, "b*": 2, "C*": 2}, "sunlight_absorbed_by_an_opaque_piece_percent": 37, "daylight_through_a_10_nm_film_percent": 18, "width_of_hyperbolic_range_eV": 0.0, "absorption_of_a_small_sphere_in_water_um2_per_um3": {"400 to 700 nm": 12, "700 to 1350 nm": 4.3}, "mean_interband_ε2_from_800_to_2500_nm": 43}, "ground_state": {"method": "r²SCAN", "program": "dft", "energy_above_hull_meV_per_atom": 99, "magnetic_order": "ferrimagnetic"}, "notes_on_the_results": {"notes": ["The free electrons' plasma energy is 5.25 eV (5.8 along a, 5.5 along b and 4.4 along c). The plasmon is given for light polarised along a, where the crystal conducts best. With the transitions between bands, the lowest plasmon lies at 7.29 eV, where that polarisation's ε₁ rises through zero and ε₂, with the free electrons' part, is 3.1. With such a loss a zero counts only if its width is under a fifth of its energy, and this one's width is 1.28 eV. By axis, the lowest plasmons are: 7.29 eV along a, 7.34 eV along b and 7.31 eV (a zero at 2.06 eV is too damped) along c.", "Up to 8 eV, the mean ε₂ of the transitions between bands has a local peak of 5.8 at 7.7 eV. For light polarised along a, the ε₂ of the transitions between bands is already over 1 at 0.3 eV, the lowest energy that is looked at, so no onset is given. A clear window, in which it stays under 1 just above the plasmon, is looked for only where the plasmon lies under 5 eV.", "At 633 nm, depending on the polarisation, it reflects 60% along a, 59% along b and 56% along c, a contrast of 4 points.", "The absorption of a small sphere of it in water has no strong, clear peak between 0.5 and 5 eV, but rises to 62 μm² per μm³ by 5 eV. The sphere's plasmon needs ε₁ near −3.5 and a small ε₂.", "From 2.07 eV to 3.16 eV, ε₁ is negative for one polarisation and positive for another, and that is the widest of several such stretches. But to count as hyperbolic it has to be larger in size than ε₂ in both, and no such range is 0.05 eV wide. Within that stretch it comes nearest at 2.88 eV, where ε is −1.6 + 20i along a, −2.3 + 21i along b and 2.2 + 21i along c."]}, "run_times": {"this_property": ["r²SCAN single point with independent-particle optics (5 atoms, 1,600 k-points, 92 bands, k·p interpolation between the k-points, spin-polarised): 4.9 min on 4 vCPUs (AMD EPYC)."]}}